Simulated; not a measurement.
{"formula": "Y3MgCuAu2In2", "space_group": "Amm2", "property": "plasma frequency and Fermi velocity", "method": {"name": "r²SCAN", "program": "The DFT code and BoltzTraP2 26.3.1", "known_error": "In our tests on 28 metals, its plasma frequencies missed the measured ones by 13% in the median and were mostly too high, most of all in the magnets Fe and FeSn, at 1.7 and 2.6 times the measured."}, "notes": ["BoltzTraP2 interpolated the bands from 472 irreducible k-points. The sums over the Fermi surface are at 300 K, without spin–orbit coupling. The plasma frequency is Drude's, unscreened. All electrons are taken to have one mean free path λ, which isn't calculated. Correlations that make electrons heavier are left out."], "values": {"plasma_frequency_eV": 3.69, "rms_fermi_velocity_1e5_m_per_s": 4.64, "resistivity_times_mean_free_path_1e-16_ohm_m2": 18.9, "lowest_plasma_frequency_eV": 2.39, "highest_plasma_frequency_eV": 5.35, "resistivity_times_mean_free_path_along_best_axis_1e-16_ohm_m2": 9.33, "resistivity_times_mean_free_path_along_worst_axis_1e-16_ohm_m2": 42.4}, "structure": {"cell": {"a": 3.906, "b": 13.283, "c": 7.661}, "sites": [["Y", "2a", 0, 0, 0], ["Y", "4d", 0, 0.2056, 0.3887], ["Mg", "2b", 0.5, 0, 0.3502], ["Cu", "2a", 0, 0, 0.5898], ["Au", "4e", 0.5, 0.1629, 0.0973], ["In", "4e", 0.5, 0.1223, 0.7113]], "relaxed_in": "r²SCAN", "starting_structure": "a calculated one from the Open Quantum Materials Database"}, "ground_state": {"method": "r²SCAN", "program": "dft", "energy_above_hull_meV_per_atom": 0, "magnetic_order": "none"}, "notes_on_the_results": {"notes": ["The plasma frequency is 5.35 eV along a, 2.54 along c and 2.39 along b, with a root mean square of 3.69. On their own k-mesh, these sums have 0.53 states per eV and atom at the Fermi level.", "The resistivity times λ is 9.33 × 10⁻¹⁶ Ω m² along a, 35.8 along c and 42.4 along b, with a harmonic mean of 18.9."]}, "run_times": {"this_property": ["r²SCAN single point with band energies (9 atoms, 210 k-points, bands at 73 k-points): 34 s on 4 vCPUs (AMD EPYC).", "r²SCAN single point with band energies, 4 runs (9 atoms, 210 k-points): from 20 s (bands at 190 k-points) to 30 s (bands at 472 k-points) on 16 vCPUs (AMD EPYC), summing to 1.7 min.", "BoltzTraP2, band interpolation and Boltzmann transport, 3 runs (9 atoms, 6 bands): from 6 s (73 irreducible k-points) to 8 s (472 irreducible k-points) on 4 vCPUs (Intel Xeon), summing to 20 s.", "Together these used 30 vCPU-minutes."]}}